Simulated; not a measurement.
{"formula": "Mn3Ni12Si", "space_group": "P4/mmm", "property": "magnetocrystalline anisotropy and orbital moments", "method": {"name": "r²SCAN with spin–orbit coupling, in the projected form, by second variation, summed by tetrahedra", "program": "dft", "known_error": "On 20 ferromagnetic metals in our tests, given their measured structures and orders, it had the measured easy direction for 16 and the anisotropy constant within a factor of two for 10, but another order can reverse its sign. r²SCAN has no unique form for spins that can tilt. On 60 random magnets with small cells, in the DFT code but with smearing, older PAW data and coarser k-meshes, the spin–orbit part in its multicollinear form, which we trust less, differed from the projected form's by a median of 21%, and had the other sign for 6. In the projected form, second variation came within 10% of self-consistent runs for 56 of the 58 of those that had both."}, "notes": ["The anisotropy is for 0 K, and includes the dipolar energy. We haven't tested the orbital moments against measurements.", "An element's sites are numbered as they come in the structure.", "The remaining notes are on the crystal's structure and ground state.", "r²SCAN can give a metal moments that are too large, or that the real one lacks, and can choose the wrong order."], "structure": {"cell": {"a": 3.539, "c": 14.038}, "sites": [["Mn", "1a", 0, 0, 0], ["Mn", "2g", 0, 0, 0.2527], ["Ni", "1c", 0.5, 0.5, 0], ["Ni", "1d", 0.5, 0.5, 0.5], ["Ni", "2h", 0.5, 0.5, 0.2546], ["Ni", "4i", 0, 0.5, 0.1268], ["Ni", "4i", 0, 0.5, 0.3812], ["Si", "1b", 0, 0, 0.5]], "relaxed_in": "r²SCAN", "starting_structure": "a calculated one from the Alexandria database"}, "values": {"anisotropy_constant_MJ_per_m3": -0.048, "anisotropy_energy_meV_per_magnetic_atom": -0.0052, "easy_plane_at_right_angles_to": "c", "direction_is_clear_of_the_k_point_error": true, "field_that_turns_it_out_of_the_plane_T": 0.1, "spin_magnetisation_T": 1.16, "orbital_moments_μB": {"spins along c": {"Mn1": 0.013, "Mn2": 0.013, "Ni1": 0.037, "Ni2": 0.012, "Ni3": 0.035, "Ni4": 0.037, "Ni5": 0.026}, "spins along a": {"Mn1": 0.012, "Mn2": 0.013, "Ni1": 0.038, "Ni2": 0.019, "Ni3": 0.038, "Ni4": 0.037, "Ni5": 0.02}}}, "ground_state": {"method": "r²SCAN", "program": "dft", "energy_above_hull_meV_per_atom": 4, "magnetic_order": "ferromagnetic"}, "notes_on_the_results": {"notes": ["Spin–orbit coupling is added to the collinear state by second variation. In r²SCAN the spin moments within atomic spheres are Mn1 3.53, Mn2 3.56, Ni1 0.77, Ni2 0.38, Ni3 0.74, Ni4 0.75, Ni5 0.49 μB. The magnetic atoms are taken to be those of Mn1, Mn2, Ni1, Ni3 and Ni4.", "The spins lie in the plane at right angles to c. Along c they cost 0.0052 meV per magnetic atom more, so K = −0.048 MJ/m³, to within about 0.015 from the k-points and how they are summed.", "In meV per magnetic atom, the energy along a less that along c is made of +0.0054 from spin–orbit coupling in second variation with smearing, +0.0011 from removing the smearing and −0.0117 from the dipolar fields between the atoms (without a sample's shape). Half the change in each element's spin–orbit energy is Mn +0.0000, Ni +0.0054, Si +0.0001. That splits what two elements cause together equally between them, and would add up to the first part if second order were exact.", "Orbital moments are means over a site's atoms, projected on orthogonalised (Löwdin) atomic orbitals, in second variation, and positive where parallel to the atom's spin.", "As a magnet it has no easy axis, and so no magnetic hardness.", "The dipolar part is summed over the spin density of the run without spin–orbit coupling. It leaves out each atom's field on itself, taking an atom to be all the points that lie nearest to it.", "In its projected form, r²SCAN sees the spin density only along the direction that is being tested, so a tilt of the spins away from that direction has no exchange field.", "The finest k-mesh has 2,904 points. The directions' energies are summed on it by tetrahedra, which have no smearing but converge more slowly with the k-mesh. The density, the spin and orbital moments and the elements' shares have a Gaussian smearing of 0.1 eV. The PAW data and the cutoff, of 528 eV, are the defaults of the DFT code."]}, "run_times": {"this_property": ["r²SCAN single point (16 atoms, 363 k-points, spin-polarised): 39 s on 8 vCPUs (Intel Xeon).", "NumPy and SciPy, dipolar sum over the spin density: 6 s on 8 vCPUs (Intel Xeon).", "r²SCAN single point with force-theorem magnetic anisotropy, continued from the converged state (16 atoms, 363 k-points, 2,904-point k-mesh for the non-self-consistent bands, spin-polarised): 5.4 min on 8 vCPUs (Intel Xeon).", "Together these used 49 vCPU-minutes."]}}